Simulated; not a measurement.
{"formula": "Ta4Zn3", "space_group": "P6/mmm", "property": "relaxed structure and formation energy", "method": {"name": "r²SCAN", "program": "dft", "known_error": "On alloys and other crystals with few anions or none in our tests, it missed measured formation enthalpies by 0.05 eV per atom and volumes by 1.5% on average. Its competing phases and elements may have used one too. Put on one zero, their energies agreed within 0.13 meV per atom in nine of ten, but about one magnetic run in fifty ended in another state."}, "notes": ["A learned potential took the relaxation's first steps, and DFT finished it. No distortion of lower symmetry was looked for, except any that an order of spins or orbitals brings, so the crystal may be unstable against one.", "The values with spin–orbit coupling rest on a further run, with no atom moved. All the others leave it out.", "The hull is built from a list of measured and predicted phases of these elements, in the same method. Most of those were relaxed by a learned potential and then loosely by DFT, which in a few left the potential's cell as it was.", "In our tests the cohesive energies of 22 transition metals missed by 0.4 eV per atom on average, and a compound carries its elements' errors in proportion.", "The states at the Fermi level are averaged over about 0.1 eV.", "A label such as Ta1 counts that element's sites, in the structure's order.", "The formation energy is relative to bcc Ta and hcp Zn.", "Our list of phases has no other structure of this formula, so none was compared."], "structure": {"cell": {"a": 5.019, "c": 5.1}, "sites": [["Ta", "2c", "1/3", "2/3", 0], ["Ta", "2e", 0, 0, 0.2392], ["Zn", "3g", 0.5, 0, 0.5]], "relaxed_in": "r²SCAN", "before_relaxation": {"source": "a calculated one, made by putting other elements into a structure from the Materials Project or the Crystallography Open Database and relaxing it with the learned potential PET-OMat", "space_group": "P6/mmm", "cell": {"a": 5.057, "c": 5.165}, "sites": [["Ta", "2c", "1/3", "2/3", 0], ["Ta", "2e", 0, 0, 0.2404], ["Zn", "3g", 0.5, 0, 0.5]]}}, "values": {"formation_energy_eV_per_atom": -0.128, "energy_above_hull_meV_per_atom": 0, "cohesive_energy_eV_per_atom": 5.31, "band_gap_eV": 0.0, "states_at_fermi_level_per_eV_per_atom": 0.37, "unenhanced_sommerfeld_coefficient_mJ_per_K2_per_mol_of_atoms": 0.87, "density_g_per_cm3": 13.73, "volume_Å3_per_atom": 15.9, "magnetic_order": "none", "formation_energy_with_spin_orbit_eV_per_atom": -0.127, "band_gap_with_spin_orbit_eV": 0.0, "states_at_fermi_level_with_spin_orbit_per_eV_per_atom": 0.39, "dimensions_of_bonding": 3, "is_polar": false, "nearest_neighbours_Å": {"Ta–Ta": 2.44, "Zn–Zn": 2.51}, "neighbours": {"Ta1": "9 Ta (3 at 2.90 and 6 at 3.14 Å) and 6 Zn at 2.93 Å", "Ta2": "8 Ta (1 at 2.44, 1 at 2.66 and 6 at 3.14 Å) and 6 Zn at 2.84 Å", "Zn": "4 Zn at 2.51 Å and 8 Ta (4 at 2.84 and 4 at 2.93 Å) [icosahedron]"}, "lowest_mixture_of_other_formulas": [{"formula": "Ta6Zn7", "space_group": "R-3m", "share_of_atoms": 0.796, "formation_energy_eV_per_atom": -0.154, "structure_is_from": "the Materials Project"}, {"formula": "Ta", "space_group": "P-42_1m", "share_of_atoms": 0.204, "formation_energy_eV_per_atom": -0.01, "lies_below_the_elements_reference": true, "structure_is_from": "the Materials Project"}], "energy_above_that_mixture_meV_per_atom": -3}, "notes_on_the_results": {"notes": ["The relaxed crystal is itself among the listed phases, one from Alexandria.", "No lower state came from starting with parallel or opposed spins."]}, "run_times": {"relaxation_and_ground_state": ["The learned potential PET-MAD, first guess at the structure, which DFT may not use (7 atoms): 9 s on 4 vCPUs (Intel Xeon).", "r²SCAN single point, 12 runs: from 6 s (7 atoms, 384 k-points, light settings) to 26 s (14 atoms, 196 k-points, spin-polarised, light settings) on 4 vCPUs (AMD EPYC), summing to 2.2 min.", "r²SCAN single point, 2 runs (14 atoms, spin-polarised, light settings): 11 s (168 k-points) and 12 s (192 k-points) on 16 vCPUs (AMD EPYC).", "r²SCAN relaxation (7 atoms, 8×8×8 k-mesh, 5 steps): 20 s on 4 vCPUs (AMD EPYC).", "r²SCAN relaxation (7 atoms, 10×10×10 k-mesh, 5 steps): 9 s on 16 vCPUs (AMD EPYC).", "r²SCAN single point with band energies (7 atoms, 8×8×8 k-mesh, bands at 171 k-points): 14 s on 4 vCPUs (AMD EPYC).", "r²SCAN single point with density of states (7 atoms, 6×6×6 k-mesh, 12×12×12 k-mesh for the density of states): 12 s on 4 vCPUs (AMD EPYC).", "r²SCAN+SOC single point with density of states (7 atoms, 6×6×6 k-mesh, 12×12×12 k-mesh for the density of states): 13 s on 16 vCPUs (AMD EPYC).", "Together these used 25 vCPU-minutes."]}}